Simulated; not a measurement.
{"formula": "AuAlTe2", "space_group": "P4_2/m", "property": "point defect", "of": {"defect": "F on Te's site"}, "method": {"name": "HSE06 supercell at one k-point, with the atoms held where r²SCAN+rVV10 left them after a search in PBEsol, and corrected for its size", "program": "VASP 6.6.1, with our DFT code for the band gap and the permittivities, and pydefect 0.10.1 for the correction"}, "notes": ["Charges from +1 to −1 were calculated, in a supercell of 48 atoms whose images lie 11.1 Å apart. There, at one mean-value k-point, away from Γ, VASP relaxed 14 defect structures with PBEsol, and then, with r²SCAN+rVV10, the best at each charge that the defect held. A relaxation stops, often at its first step in the second functional, once it is predicted to gain under 4 meV more in the first or 8 meV in the second, and that gain is counted. One that runs out of steps may have up to 50 meV left. The size correction (after Kumagai and Oba) uses a static permittivity of 7.0 to 8.6 by axis.", "Only the nearest neighbours are listed, so longer bonds may be left out.", "The remaining notes are on the crystal's structure and ground state.", "The gap in r²SCAN+rVV10 is typically 20 to 30% too narrow, by our tests."], "caution": "Some of these results are doubtful; see the notes after them.", "structure": {"cell": {"a": 6.32, "c": 6.654}, "sites": [["Au", "2c", 0, 0.5, 0], ["Al", "2e", 0, 0, 0.25], ["Te", "4j", 0.2675, 0.19, 0]], "relaxed_in": "r²SCAN+rVV10", "starting_structure": "a calculated one from the Alexandria database"}, "values": {"host_band_gap_eV": 2.42, "stable_charges": [1, -1], "transition_levels": [{"charges": "+1/-1", "above_valence_band_eV": 1.47, "below_conduction_band_eV": 0.96}]}, "ground_state": {"method": "r²SCAN+rVV10", "program": "our DFT code", "energy_above_hull_meV_per_atom": 64, "magnetic_order": "none"}, "notes_on_the_results": {"notes": ["VASP then ran HSE06 on four of the defect's structures and on the perfect cell, with the atoms held. Those are the states that were stable in r²SCAN or might become so, and the hybrid hasn't tested any other charge. The valence-band top is the perfect cell's highest level, moved by r²SCAN's step from its k-point to the true top, and the gap of 2.4 eV is HSE06's by our DFT code. These values leave out spin–orbit coupling, which narrows the ground state's gap by 0.07 eV.", "As the Fermi level rises through the gap, the defect's charge goes from +1 to −1. (+1/−1) lies 1.47 eV above the valence-band top and 0.96 eV below the conduction-band bottom. It takes more than one electron at once (negative U), and there the charge 0 lies 0.71 eV higher.", "Counting from the valence-band top, the study from r²SCAN+rVV10's energies, in the same gap, has (+1/−1) at 1.36 eV.", "At a charge of +1, it has 2 Al at 1.86 Å, where Te had 1 Au at 2.59 Å and 2 Al at 2.66 Å (of which 1 Au is now 4.47 Å away), and lies 1.7 Å off the site, and one Au atom has moved 2.3 Å away from the defect's site. At a charge of −1, it has 2 Al at 1.89 Å, where Te had 1 Au at 2.59 Å and 2 Al at 2.66 Å (of which 1 Au is now 3.05 Å away), and lies 1.8 Å off the site, and 2 Au atoms have moved 1.1 to 1.4 Å off their sites.", "At a charge of 0 and −1 at least one starting structure didn't settle, or rearranged the whole cell, and is left out.", "HSE06 often makes so wide a gap too narrow, by a few tenths of an eV or, in the widest, by over 2 eV, so levels may lie further from one edge or both than is given, and one just inside the true gap may be missed.", "The remaining notes are on the crystal's structure and ground state.", "Another structure of this formula, one from OQMD in space group Ibam, lies 56 meV per atom below the crystal."], "on_the_method": {"known_error": "Twenty donors' levels were 0.13 eV from measured ones on average, but the eight deeper than 0.1 eV were 0.3 off and the worst 1.2."}}, "run_times": {"this_property": ["Our DFT code, r²SCAN single point, 2 runs (8 atoms): 6 s (36 k-points) and 13 s (144 k-points) on 4 vCPUs (AMD EPYC).", "Our DFT code, r²SCAN single point with band energies, 5 runs (8 atoms): from 7 s (36 k-points, bands at 15 k-points) to 17 s (5×5×5 k-mesh, bands at 4 k-points) on 4 vCPUs, summing to 57 s.", "Our DFT code, HSE06 single point with band energies (8 atoms, 32 k-points, bands at 1 k-point): 31 s on 16 vCPUs (AMD EPYC).", "Our DFT code, r²SCAN DFPT Γ-point phonons, permittivity and Born charges with their ground state (8 atoms, 54 k-points, further k-points of its own for the field's response): 28 s on 16 vCPUs (AMD EPYC).", "pydefect, finite-size charge corrections, 24 runs: 2 to 4 s each on 4 vCPUs (AMD EPYC), summing to 60 s.", "Its runs, timed or not, include those on the perfect crystal, and the semilocal search for the defect's structures."]}}